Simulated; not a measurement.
{"formula": "BaSnS2", "space_group": "Pm", "property": "Bader charges", "method": {"name": "r²SCAN+rVV10, with Bader's analysis of the density", "program": "our DFT code", "known_error": "In our tests on over 100 crystals, our DFT code's and VASP's mean charges of an element differed by 0.01 e in the median, and by about 0.3 e at most, in perchlorates, where our DFT code's match a calculation with all the electrons."}, "notes": ["Sites are numbered by element in the order of the structure's list, and are given only where an element's atoms differ by 0.05 e or more.", "A Bader charge is not an oxidation state: in a salt it's usually smaller, and in an alloy it also counts how the atoms share the space.", "Our own script averages the atoms' charges, and gives any maximum of the density on a bond between two like atoms of a non-metal or metalloid to those atoms.", "The values leave out spin–orbit coupling."], "caution": "The crystal's structure or ground state is in some doubt; see the notes after the results.", "values": {"mean_charges_e": {"Ba": 1.45, "Sn": 0.91, "S": -1.18}, "charges_of_unlike_sites_e": {"S1": -1.14, "S2": -1.22}, "mean_basin_volumes_Å3": {"Ba": 25.6, "Sn": 25.1, "S": 30.4}}, "structure": {"cell": {"a": 4.353, "b": 4.347, "c": 6.107, "beta": 105.54}, "sites": [["Ba", "1a", 0, 0, 0], ["Sn", "1b", 0.3706, 0.5, 0.4716], ["S", "1a", 0.7244, 0, 0.4508], ["S", "1b", 0.4631, 0.5, 0.8879]], "relaxed_in": "r²SCAN+rVV10", "starting_structure": "a calculated one from the Alexandria database"}, "ground_state": {"method": "r²SCAN+rVV10", "program": "our DFT code", "energy_above_hull_meV_per_atom": 8, "magnetic_order": "none"}, "notes_on_the_results": {"notes": ["The remaining notes are on the crystal's structure and ground state.", "The crystal lies 8 meV per atom above another structure of this formula, a measured one (COD 2106986) in space group P2_1/c.", "At its size, the gap in r²SCAN+rVV10 is typically 20 to 40% too narrow, by our tests, and can be under half the real one."]}, "run_times": {"this_property": ["Our DFT code, r²SCAN+rVV10 single point with Bader charges (4 atoms, 336 k-points): 14 s on 4 vCPUs (AMD EPYC)."]}}